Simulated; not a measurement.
{"formula": "C13H13BrO3", "space_group": "Cc", "property": "electric field gradients and quadrupole couplings", "method": {"name": "r²SCAN+rVV10", "program": "dft", "known_error": "In our tests on 74 crystals, 83 quadrupole couplings of various elements lay typically 10% from the measured ones, and within 25% four times in five, though small ones can be far off."}, "notes": ["The gradients are for atoms at rest. Vzz is the tensor's principal value of largest size. A coupling is the size of eQVzz/h, for the isotope's tabulated quadrupole moment Q (Stone, IAEA, INDC(NDS)-0833, 2021). A site's number counts its element's sites in the structure's order.", "Our tests had no ²H. Where water or a CH₃, NH₃ or NH₄ group turns, a measured coupling is an average, and can be far smaller.", "The remaining notes are on the crystal's structure and ground state.", "In a crystal of molecules, the gap in r²SCAN+rVV10 was typically 35 to 45% narrower than by G₀W₀ in our tests."], "caution": "Some of these results are doubtful; see the notes after them.", "structure": {"cell": {"a": 7.133, "b": 15.43, "c": 10.409, "beta": 102.6}, "sites": [["C", "4a", 0, 0.0305, 0], ["C", "4a", -0.0021, 0.3865, 0.9258], ["C", "4a", 0.0236, 0.1834, 0.2649], ["C", "4a", 0.0495, 0.3139, 0.8623], ["C", "4a", 0.1159, 0.4118, 0.0439], ["C", "4a", 0.1802, 0.1054, 0.8728], ["C", "4a", 0.2164, 0.2675, 0.9149], ["C", "4a", 0.2685, 0.1889, 0.8478], ["C", "4a", 0.2813, 0.3663, 0.1003], ["C", "4a", 0.3197, 0.1918, 0.7119], ["C", "4a", 0.331, 0.2945, 0.0344], ["C", "4a", 0.3617, 0.2787, 0.6578], ["C", "4a", 0.4766, 0.1761, 0.8277], ["H", "4a", 0.0447, 0.3861, 0.3538], ["H", "4a", 0.1069, 0.0209, 0.5221], ["H", "4a", 0.141, 0.1571, 0.2249], ["H", "4a", 0.2379, 0.3222, 0.6365], ["H", "4a", 0.2628, 0.1395, 0.6455], ["H", "4a", 0.3709, 0.3875, 0.1926], ["H", "4a", 0.3694, 0.0769, 0.3839], ["H", "4a", 0.408, 0.268, 0.5659], ["H", "4a", 0.3864, 0.4881, 0.4161], ["H", "4a", 0.441, 0.4562, 0.5857], ["H", "4a", 0.4621, 0.2594, 0.0749], ["H", "4a", 0.456, 0.2076, 0.2713], ["H", "4a", 0.4718, 0.3671, 0.822], ["O", "4a", 0.0884, 0.1101, 0.972], ["O", "4a", 0.1009, 0.2538, 0.3526], ["O", "4a", 0.1892, 0.0392, 0.8108], ["Br", "4a", 0.0505, 0.4882, 0.6323]], "relaxed_in": "r²SCAN+rVV10", "starting_structure": "a measured one from the Crystallography Open Database"}, "values": {"sites": {"C1": {"Vzz_1e21_V_per_m2": 4.87, "asymmetry": 0.07}, "C2": {"Vzz_1e21_V_per_m2": 2.79, "asymmetry": 0.29}, "C3": {"Vzz_1e21_V_per_m2": 4.36, "asymmetry": 0.18}, "C4": {"Vzz_1e21_V_per_m2": 2.83, "asymmetry": 0.11}, "C5": {"Vzz_1e21_V_per_m2": -3.53, "asymmetry": 0.71}, "C6": {"Vzz_1e21_V_per_m2": -3.33, "asymmetry": 0.91}, "C7": {"Vzz_1e21_V_per_m2": 2.29, "asymmetry": 0.6}, "C8": {"Vzz_1e21_V_per_m2": -2.03, "asymmetry": 0.81}, "C9": {"Vzz_1e21_V_per_m2": 2.52, "asymmetry": 0.23}, "C10": {"Vzz_1e21_V_per_m2": 2.19, "asymmetry": 0.25}, "C11": {"Vzz_1e21_V_per_m2": 2.85, "asymmetry": 0.08}, "C12": {"Vzz_1e21_V_per_m2": 1.21, "asymmetry": 0.83}, "C13": {"Vzz_1e21_V_per_m2": 3.41, "asymmetry": 0.68}, "H1": {"Vzz_1e21_V_per_m2": 2.84, "asymmetry": 0.1, "isotope": "2H", "quadrupole_coupling_size_MHz": 0.196, "highest_NQR_line_MHz": 0.152}, "H2": {"Vzz_1e21_V_per_m2": 2.78, "asymmetry": 0.1, "isotope": "2H", "quadrupole_coupling_size_MHz": 0.192, "highest_NQR_line_MHz": 0.149}, "H3": {"Vzz_1e21_V_per_m2": 2.73, "asymmetry": 0.08, "isotope": "2H", "quadrupole_coupling_size_MHz": 0.188, "highest_NQR_line_MHz": 0.145}, "H4": {"Vzz_1e21_V_per_m2": 2.77, "asymmetry": 0.03, "isotope": "2H", "quadrupole_coupling_size_MHz": 0.192, "highest_NQR_line_MHz": 0.145}, "H5": {"Vzz_1e21_V_per_m2": 2.9, "asymmetry": 0.05, "isotope": "2H", "quadrupole_coupling_size_MHz": 0.201, "highest_NQR_line_MHz": 0.153}, "H6": {"Vzz_1e21_V_per_m2": 2.91, "asymmetry": 0.08, "isotope": "2H", "quadrupole_coupling_size_MHz": 0.201, "highest_NQR_line_MHz": 0.155}, "H7": {"Vzz_1e21_V_per_m2": 2.74, "asymmetry": 0.08, "isotope": "2H", "quadrupole_coupling_size_MHz": 0.189, "highest_NQR_line_MHz": 0.146}, "H8": {"Vzz_1e21_V_per_m2": 2.73, "asymmetry": 0.02, "isotope": "2H", "quadrupole_coupling_size_MHz": 0.189, "highest_NQR_line_MHz": 0.143}, "H9": {"Vzz_1e21_V_per_m2": 2.72, "asymmetry": 0.09, "isotope": "2H", "quadrupole_coupling_size_MHz": 0.188, "highest_NQR_line_MHz": 0.145}, "H10": {"Vzz_1e21_V_per_m2": 2.8, "asymmetry": 0.1, "isotope": "2H", "quadrupole_coupling_size_MHz": 0.194, "highest_NQR_line_MHz": 0.15}, "H11": {"Vzz_1e21_V_per_m2": 2.89, "asymmetry": 0.06, "isotope": "2H", "quadrupole_coupling_size_MHz": 0.2, "highest_NQR_line_MHz": 0.153}, "H12": {"Vzz_1e21_V_per_m2": 2.87, "asymmetry": 0.07, "isotope": "2H", "quadrupole_coupling_size_MHz": 0.198, "highest_NQR_line_MHz": 0.152}, "H13": {"Vzz_1e21_V_per_m2": 2.7, "asymmetry": 0.07, "isotope": "2H", "quadrupole_coupling_size_MHz": 0.186, "highest_NQR_line_MHz": 0.143}, "O1": {"Vzz_1e21_V_per_m2": 15.6, "asymmetry": 0.38, "isotope": "17O", "quadrupole_coupling_size_MHz": 9.65, "highest_NQR_line_MHz": 2.82}, "O2": {"Vzz_1e21_V_per_m2": 18.3, "asymmetry": 0.96, "isotope": "17O", "quadrupole_coupling_size_MHz": 11.3, "highest_NQR_line_MHz": 3.02}, "O3": {"Vzz_1e21_V_per_m2": -14.2, "asymmetry": 0.11, "isotope": "17O", "quadrupole_coupling_size_MHz": 8.79, "highest_NQR_line_MHz": 2.63}, "Br": {"Vzz_1e21_V_per_m2": 73.1, "asymmetry": 0.05, "Vzz_axis": "towards a neighbouring C", "isotope": "79Br", "quadrupole_coupling_size_MHz": 545, "highest_NQR_line_MHz": 273}}}, "ground_state": {"method": "r²SCAN+rVV10", "program": "dft", "energy_above_hull_meV_per_atom": 243, "magnetic_order": "none"}, "notes_on_the_results": {"notes": ["Among the atoms of Br, Vzz lies along 2 different directions.", "By Löwdin's projections, Br's p orbital along the axis of Vzz holds 1.21 electrons, and the two across it 1.94 each on average. These counts move charge from anions to cations, so they compare only between sites with like neighbours, and to about 0.03 electron. In our tests such counts followed large changes of a gradient, but not always those of about 10%.", "Where the asymmetry is near 1, Vzz's sign and axis say little."]}, "run_times": {"this_property": ["r²SCAN+rVV10 single point with electric field gradients (60 atoms, 80 k-points): 38 s on 16 vCPUs (Intel Xeon).", "r²SCAN+rVV10 single point (60 atoms, 80 k-points): 38 s on 16 vCPUs (Intel Xeon).", "Together these used 20 vCPU-minutes."]}}